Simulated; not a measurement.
{"material": "amorphous SrTiO₃ on 4H-SiC", "family": "amorphous insulators on GaN and silicon carbide", "design": {"channel": "4H-SiC", "host": "Sr", "guest": "Ti", "share": 0.5, "nitrogen": 0}, "what": "one cell of amorphous SrTiO₃", "formula": "Sr21Ti21O63", "method": "Quenched from the melt with the learned potential PET-MAD, which also gave the vibrations, and relaxed with its cell in r²SCAN (our DFT code). The gap with vibrations is from one snapshot, so its difference from the gap at rest is noisy. A gap is at Γ. It passes over one filled level for every 20 anions, and up to as many empty ones that are spread over fewer than ten atoms. The optical permittivity is from r²SCAN in VASP.", "check_against_measurements": {"summary": "Barriers for holes were compared with 18 photoemission values from three groups, mostly of simple oxides on GaN. A change of insulator within one group's values was 0.63 eV off, against 1.03 eV for predicting no change, but among the metal oxides alone it was hardly better than predicting no change. Barriers for electrons failed the same check (1.6 eV off, no better than no change), and oxynitrides, the interface's own dipole and the other properties are unchecked.", "properties": {"barrier for holes": {"bar": "missed, with an error in a change of 0.63 eV, where 0.5 was allowed and predicting no change gives 1.03", "least_change_taken_as_resolved": "0.65 eV"}}, "failed": {"barrier for electrons": "an error in a change of 1.63 eV, against a bar of 0.50 and 1.60 for predicting no change"}}, "known_limit": "Against 12 measured cases on GaN and SiC, ten of this method's conduction edges were within about 0.8 eV, as often high as low. MgO's was about 3 eV too low, and that of an oxide of Al and Ti 1.5 eV too high. So a change in the barrier for electrons between insulators was no better than predicting none.", "caveats": ["By our own rule, a cell is partly crystallised if its cations' strongest Bragg peak is over half a perfect crystal's. Glassy ones have 0.15 to 0.4 of it, and some lie between.", "The hybrid's gaps of these glasses can miss those of real films by about 2 eV either way. Silica's is 9.9 eV against a measured 8.9 (Afanas'ev and Stesmans, 2000), and MgO's barriers on GaN are 2.3 eV for holes and 0.1 for electrons, against a measured 1.2 and 2.8 (Supardan and colleagues, 2019)."], "quench_ps": 13.8, "partly_crystallised": false, "density_g_cm3": 3.766, "optical_permittivity_zz": 3.413, "gap_ev": {"r2scan": 3.675, "hse06": 4.899, "dielectric_dependent_pbe0": 6.089, "dielectric_dependent_pbe0_with_vibrations": 5.551}, "cations": {"Sr": {"anions_around": 6.524, "median_bond_angstrom": 2.565}, "Ti": {"anions_around": 4.905, "median_bond_angstrom": 1.894}}, "largest_force_left_ev_angstrom": 0.044, "structure_from_learned_potential": {"lattice_angstrom": [[11.908, 0.0, 0.0], [0.0, 11.908, 0.0], [0.0, 0.0, 11.908]], "sites_fractional": [["O", 0.8799, 0.1399, 0.0166], ["Sr", 0.1645, 0.0893, 0.7087], ["Sr", 0.2434, 0.9653, 0.0067], ["Ti", 0.3163, 0.8785, 0.5246], ["Sr", 0.9394, 0.0859, 0.2079], ["O", 0.9772, 0.7712, 0.717], ["O", 0.2482, 0.2858, 0.7689], ["Sr", 0.8227, 0.1805, 0.6969], ["O", 0.6932, 0.0488, 0.8], ["O", 0.0226, 0.3251, 0.0232], ["Sr", 0.1238, 0.5134, 0.0035], ["O", 0.7808, 0.3863, 0.6686], ["O", 0.8006, 0.8442, 0.9054], ["Sr", 0.5526, 0.3969, 0.6694], ["O", 0.4573, 0.3051, 0.9681], ["O", 0.4345, 0.8448, 0.1544], ["O", 0.2604, 0.0142, 0.5383], ["O", 0.832, 0.6912, 0.116], ["O", 0.2929, 0.451, 0.3233], ["Sr", 0.0967, 0.704, 0.5412], ["O", 0.9838, 0.921, 0.302], ["O", 0.7378, 0.1143, 0.2721], ["Sr", 0.4556, 0.2983, 0.3579], ["O", 0.0144, 0.55, 0.1896], ["O", 0.2273, 0.8099, 0.4215], ["O", 0.2589, 0.7988, 0.6492], ["O", 0.6171, 0.0181, 0.0144], ["Ti", 0.6736, 0.1591, 0.4583], ["O", 0.2686, 0.7923, 0.9025], ["O", 0.4492, 0.401, 0.1752], ["O", 0.5459, 0.8682, 0.8382], ["Ti", 0.7974, 0.4439, 0.804], ["Ti", 0.837, 0.6826, 0.6021], ["Ti", 0.5505, 0.9457, 0.4443], ["O", 0.4922, 0.2333, 0.7653], ["O", 0.9363, 0.0071, 0.7793], ["O", 0.3416, 0.0703, 0.8062], ["O", 0.5341, 0.0994, 0.3971], ["Ti", 0.9864, 0.6128, 0.7984], ["O", 0.4145, 0.1768, 0.1936], ["Sr", 0.5121, 0.0463, 0.6926], ["Ti", 0.3338, 0.5403, 0.4395], ["O", 0.5161, 0.6076, 0.1596], ["O", 0.9472, 0.5748, 0.6265], ["O", 0.6514, 0.4486, 0.8411], ["O", 0.2176, 0.859, 0.1948], ["Ti", 0.8739, 0.866, 0.7647], ["Sr", 0.8037, 0.4477, 0.4727], ["O", 0.296, 0.5939, 0.0911], ["Ti", 0.1481, 0.2192, 0.0341], ["Ti", 0.7998, 0.6886, 0.9565], ["Sr", 0.6317, 0.2083, 0.9224], ["O", 0.6563, 0.6674, 0.9629], ["O", 0.2202, 0.5425, 0.535], ["Ti", 0.9833, 0.2297, 0.4808], ["Ti", 0.8717, 0.3093, 0.0279], ["O", 0.9766, 0.6657, 0.9424], ["Sr", 0.095, 0.3725, 0.2743], ["O", 0.2935, 0.1742, 0.994], ["O", 0.0154, 0.9385, 0.0234], ["Ti", 0.8647, 0.5483, 0.1658], ["Ti", 0.9692, 0.0455, 0.9349], ["O", 0.4576, 0.4713, 0.4914], ["O", 0.0661, 0.1755, 0.3691], ["O", 0.38, 0.6567, 0.3296], ["Ti", 0.6613, 0.9388, 0.8986], ["Sr", 0.1713, 0.0058, 0.3382], ["O", 0.8368, 0.1726, 0.4816], ["O", 0.4015, 0.919, 0.3665], ["Sr", 0.4511, 0.7244, 0.9883], ["O", 0.1301, 0.1273, 0.1452], ["O", 0.6255, 0.2269, 0.5773], ["Sr", 0.5435, 0.0177, 0.1974], ["Sr", 0.0256, 0.7827, 0.1615], ["Ti", 0.7417, 0.2613, 0.2381], ["Sr", 0.8286, 0.915, 0.4239], ["Sr", 0.6185, 0.6579, 0.3274], ["Sr", 0.5755, 0.7251, 0.6976], ["O", 0.9941, 0.378, 0.4587], ["O", 0.9735, 0.4638, 0.8219], ["O", 0.0269, 0.2124, 0.625], ["Ti", 0.3596, 0.2177, 0.843], ["Sr", 0.1094, 0.4117, 0.6625], ["O", 0.8268, 0.4694, 0.0344], ["O", 0.8134, 0.619, 0.8043], ["Ti", 0.2716, 0.7098, 0.7789], ["O", 0.8963, 0.7366, 0.478], ["O", 0.6655, 0.3071, 0.3655], ["O", 0.2257, 0.345, 0.1021], ["O", 0.4072, 0.6456, 0.7839], ["Sr", 0.6032, 0.4679, 0.0386], ["O", 0.0971, 0.1211, 0.9086], ["O", 0.8874, 0.2996, 0.207], ["O", 0.7707, 0.8286, 0.6619], ["O", 0.4792, 0.8736, 0.5667], ["Ti", 0.3832, 0.5442, 0.1983], ["O", 0.82, 0.2998, 0.8799], ["O", 0.7705, 0.525, 0.2809], ["Ti", 0.3756, 0.2829, 0.0953], ["Ti", 0.3414, 0.8107, 0.2665], ["O", 0.1477, 0.6073, 0.7792], ["O", 0.672, 0.0098, 0.5249], ["O", 0.7053, 0.618, 0.557], ["O", 0.6972, 0.2888, 0.0962], ["O", 0.6337, 0.8626, 0.352]]}, "structure_after_r2scan": {"lattice_angstrom": [[11.67, 0.092, 0.043], [0.092, 12.049, 0.034], [0.043, 0.034, 12.084]], "sites_fractional": [["O", 0.8746, 0.1485, 0.9975], ["Sr", 0.1795, 0.1103, 0.6973], ["Sr", 0.2396, 0.9757, 0.9891], ["Ti", 0.3156, 0.8795, 0.524], ["Sr", 0.9413, 0.0783, 0.1824], ["O", 0.9487, 0.784, 0.7351], ["O", 0.3135, 0.2746, 0.7482], ["Sr", 0.8135, 0.1922, 0.6955], ["O", 0.7141, 0.9924, 0.8315], ["O", 0.019, 0.3296, 0.0057], ["Sr", 0.1207, 0.5137, 0.9973], ["O", 0.8213, 0.3926, 0.6687], ["O", 0.8236, 0.8392, 0.9215], ["Sr", 0.4986, 0.3709, 0.6844], ["O", 0.4779, 0.2826, 0.9658], ["O", 0.4686, 0.8165, 0.1861], ["O", 0.24, 0.0065, 0.5341], ["O", 0.8428, 0.6925, 0.132], ["O", 0.2905, 0.4413, 0.3167], ["Sr", 0.0954, 0.7176, 0.5413], ["O", 0.9929, 0.9226, 0.2855], ["O", 0.7442, 0.1101, 0.2602], ["Sr", 0.4505, 0.2999, 0.3489], ["O", 0.0227, 0.5383, 0.1875], ["O", 0.237, 0.8031, 0.4177], ["O", 0.2632, 0.7947, 0.6469], ["O", 0.6094, 0.9825, 0.0354], ["Ti", 0.6688, 0.1707, 0.4658], ["O", 0.259, 0.7977, 0.9025], ["O", 0.4448, 0.3926, 0.1632], ["O", 0.5377, 0.8418, 0.8554], ["Ti", 0.7951, 0.4526, 0.7989], ["Ti", 0.8323, 0.7101, 0.6086], ["Ti", 0.551, 0.9571, 0.4521], ["O", 0.5372, 0.1847, 0.7811], ["O", 0.9336, 0.0204, 0.7707], ["O", 0.3479, 0.0504, 0.8111], ["O", 0.5318, 0.1107, 0.4026], ["Ti", 0.9835, 0.6305, 0.7977], ["O", 0.4074, 0.173, 0.1907], ["Sr", 0.536, 0.9914, 0.7203], ["Ti", 0.3215, 0.5313, 0.4328], ["O", 0.5139, 0.5901, 0.1369], ["O", 0.9488, 0.6014, 0.6379], ["O", 0.6366, 0.4756, 0.8061], ["O", 0.2405, 0.8607, 0.1869], ["Ti", 0.8412, 0.892, 0.7741], ["Sr", 0.7659, 0.4555, 0.4764], ["O", 0.2862, 0.5928, 0.0935], ["Ti", 0.1486, 0.2262, 0.0232], ["Ti", 0.8178, 0.6924, 0.9707], ["Sr", 0.6565, 0.1587, 0.9466], ["O", 0.6617, 0.7289, 0.0039], ["O", 0.195, 0.5422, 0.515], ["Ti", 0.9765, 0.2295, 0.475], ["Ti", 0.8667, 0.3196, 0.0269], ["O", 0.981, 0.6726, 0.9525], ["Sr", 0.0956, 0.3639, 0.2701], ["O", 0.2968, 0.1744, 0.9835], ["O", 0.0214, 0.9535, 0.0145], ["Ti", 0.8699, 0.5465, 0.1742], ["Ti", 0.9714, 0.0553, 0.9196], ["O", 0.4327, 0.4517, 0.4992], ["O", 0.0689, 0.177, 0.3689], ["O", 0.3746, 0.6426, 0.3214], ["Ti", 0.6551, 0.8824, 0.9381], ["Sr", 0.1771, 0.008, 0.3304], ["O", 0.8347, 0.1585, 0.4816], ["O", 0.4008, 0.9269, 0.368], ["Sr", 0.4305, 0.7244, 0.0018], ["O", 0.1295, 0.1393, 0.1361], ["O", 0.6371, 0.2598, 0.5739], ["Sr", 0.5358, 0.0143, 0.2126], ["Sr", 0.0426, 0.7856, 0.1483], ["Ti", 0.7454, 0.2557, 0.2344], ["Sr", 0.8356, 0.9416, 0.4148], ["Sr", 0.6455, 0.7091, 0.2318], ["Sr", 0.5941, 0.673, 0.74], ["O", 0.967, 0.3753, 0.4477], ["O", 0.9678, 0.4807, 0.8231], ["O", 0.0254, 0.2234, 0.6173], ["Ti", 0.3921, 0.1908, 0.8439], ["Sr", 0.058, 0.4285, 0.6371], ["O", 0.8205, 0.476, 0.0433], ["O", 0.8013, 0.6231, 0.832], ["Ti", 0.27, 0.7152, 0.782], ["O", 0.8958, 0.7702, 0.4905], ["O", 0.6661, 0.3031, 0.3583], ["O", 0.2278, 0.346, 0.0866], ["O", 0.3975, 0.6363, 0.8042], ["Sr", 0.5962, 0.4469, 0.0156], ["O", 0.0998, 0.1329, 0.8947], ["O", 0.8929, 0.2947, 0.1931], ["O", 0.7407, 0.8299, 0.6784], ["O", 0.4747, 0.882, 0.5651], ["Ti", 0.3807, 0.5378, 0.1925], ["O", 0.795, 0.3191, 0.8843], ["O", 0.7731, 0.5351, 0.2869], ["Ti", 0.3794, 0.2746, 0.0867], ["Ti", 0.3486, 0.805, 0.2792], ["O", 0.1428, 0.6202, 0.7805], ["O", 0.665, 0.0247, 0.5391], ["O", 0.7132, 0.6243, 0.5769], ["O", 0.6958, 0.2856, 0.0964], ["O", 0.6415, 0.8841, 0.3567]]}, "run_times": ["r²SCAN and HSE06 on the channel's crystal in our DFT code (8 atoms): 8 s on 16 vCPUs (Intel Xeon).", "melt, quench and vibrations of the glass with PET-MAD, 6 runs (105 atoms): 3,037 to 3,179 s each on 4 vCPUs (AMD EPYC).", "r²SCAN relaxation of the glass in our DFT code, 6 runs (105 atoms): 158 to 1,038 s each on 16 vCPUs (AMD EPYC, Intel Xeon).", "levels of the glass in our DFT code, once with HSE06 and twice with dielectric-dependent PBE0, 6 runs (105 atoms): 430 to 1,844 s each on 16 vCPUs (AMD EPYC, Intel Xeon).", "melt and quench of the insulator on the channel with PET-MAD, 10 runs (275 atoms): 987 to 1,497 s each on 16 vCPUs (AMD EPYC).", "r²SCAN relaxation of the stack in our DFT code, 10 runs (371 atoms): 227 to 561 s each on 16 vCPUs (AMD EPYC, Intel Xeon)."]}